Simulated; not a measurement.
{"reaction": "[WO₄]²⁻ + 2 H₂O + H⁺ + e⁻ ⇌ [WO(OH)₅]²⁻", "what": "Reduction of W(VI) with only water's ligands, at a net charge of −2, to W(V), with a proton for each electron", "about": "An equilibrium in water at 25 °C and infinite dilution, of the sort that decides what wet etches, cleans and polishes dissolve and keep in solution. A complex here has one central atom, and is given in its lowest form found, with whatever number of bound waters that has. Ions and ligands are crossed to fill series, so many of these species would really precipitate, polymerise or react further, or form too slowly to be seen, and none of that is considered.", "series": ["Reduction of M(VI) with only water's ligands, at a net charge of −2, to M(V), with a proton for each electron", "Reduction of W(VI) with only water's ligands, at a net charge of q, to W(V), with a proton for each electron"], "method": {"solvent": "There are two models of the water, both inside a continuum. The fuller one gives each solute 12 explicit outer waters, beyond any that are bound to its centre. The other has no outer waters. The continuum has no hydrogen bonds, and hydrates small or highly charged ions too weakly, so without outer waters a reaction that neutralises charge is often too favourable by many powers of ten.", "structures": "The learned potential OrbMol-v2, with a cheap continuum and corrections from DFT, searched the number of bound waters, the donors, the protons' places, the shape and the conformation. The lowest forms were then relaxed in B3LYP-D4 by PySCF, in C-PCM water with SMD's radii, with def2-SVP on H to F, def2-TZVP on heavier atoms (less the main groups' f functions), and diffuse functions on N, chalcogens and halogens. They were ranked by their free energy in ωB97M-V, the main method, less 8 kJ/mol for each bound water, which is our estimate of its gain from outer waters. The lowest was given outer waters, as were any close second and any likely form with one or two more bound waters, which may last only among outer ones. The lowest of those was then taken, by that method and the potential's vibrations, or by DFT's own where those were in doubt. It's used in every method. The model with no outer waters uses the form from which that cluster was begun, which needn't be its own lowest. Except under its clusters, a species is described below as it is with no outer waters.", "outer_waters": "The learned potential searched about 250 arrangements of the outer waters on that form, and B3LYP-D4 relaxed the whole of the likeliest cluster in which the solute keeps its protons and ligands. Its vibrations are from one-sided differences of DFT's forces, less the potential's estimate of their anharmonic error. A solute X has the chemical potential of X(H₂O)₁₂, less that of (H₂O)₁₂ at a twelfth of the liquid's concentration. One minimum so stands for the liquid's many arrangements. Bound waters may come off as it relaxes, which leaves more than 12 outer ones, and those further ones are subtracted at water's own chemical potential. The solute's conformation isn't searched again among the waters, so it may keep an inner hydrogen bond that they would really open. A free ligand, or an ion with only water's ligands, usually has the mean of two or three independent searches. Any CCSD(T) value with outer waters is ωB97M-V's, plus what CCSD(T) changes in the reaction without them, in which each proton is for this counted as H₃O⁺ less H₂O. There is none if a species has another form among the waters.", "free_energies": "All methods share the terms for nuclear motion: a rigid rotor with B3LYP-D4's unscaled harmonic vibrations, from differences of its forces, with Grimme's free-rotor entropy for modes under about 100 cm⁻¹. Small imaginary wavenumbers, which waters' nearly free turns often give, count as real. The terms include the spin's multiplicity and the symmetry number, which for a complex and its clusters is that of its donors on the nearest ideal polyhedron, halved if it's chiral and its ligand isn't. A linear complex has the whole molecule's, if that is larger. Other forms, conformers and orbital degeneracy aren't counted. Solutes are at 1 mol/L, and water is the pure liquid.", "stand_ins": "So it searched again, with a closed-shell element standing in for the centre, for the forms and outer waters of [WO₄]²⁻, and for the forms and outer waters of [WO(OH)₅]²⁻. DFT relaxed both results with the real element, and the second was taken if it was clearly lower or a new form.", "energies": "Final energies are single points by PySCF, in the def2-TZVPD basis with density fitting, in SMD's continuum of water at 25 °C, with SMD18's radii for Br and I and at least 2 Å for each metal. Elements past Kr have def2's scalar-relativistic core potentials, and there is no other relativity, no spin–orbit coupling and no counterpoise correction. The second continuum is C-PCM, with 1.2 times the van der Waals radii (1.32 Å for H, and at least 2.4 Å for metals) and no surface tensions. The values in a vacuum are on the same structures. There most ions with two or more negative charges don't bind their last electrons, which only the basis holds in. Open shells are unrestricted. Several fillings of the centre's open shell were tried where its levels lie close.", "water": "With outer waters, a water molecule's chemical potential is the step from (H₂O)₁₂ to (H₂O)₁₃, by the means of about 16 searches of each. Without them, it's that of one molecule in the continuum, at 55.34 mol/L.", "electrons": "The electron is at the standard hydrogen electrode, with H₂ gas at 1 bar calculated in the same method.", "properties": "Charges, spins and Wiberg's bond orders are of ωB97M-V's orbitals in SMD, in intrinsic atomic orbitals that are built on the free atoms' Hartree–Fock orbitals. The frontier levels are that calculation's too, where the lowest empty one is often a diffuse state, and the dipole is about the centre of mass.", "tests": "Of 464 species that were searched again with twice the starts, 13 came out over 14 kJ/mol lower with outer waters, which is 2.5 powers of ten in a constant, and 13 as much higher. The largest fall was 25 kJ/mol. Of 925 searches of outer waters on ions that had several, 1 ended over 25 kJ/mol above their middle one, or the lower of two. Such a stray is left out, but wouldn't be noticed in a complex with a ligand, which nearly always has only one. In 189 reactions with no outer waters, ωB97M-V/def2-QZVPPD was 2.9 kJ/mol from the main method on average (4.2% of their free energies' mean size). In 189 reactions with no outer waters, ωB97M-V by Psi4 was 0.9 kJ/mol from the main method on average (1.3% of their free energies' mean size).", "runs": "The runs below include those on rival forms, whose warnings needn't apply to the forms that are used."}, "results": [{"model": "with 12 outer waters", "equation": "[WO₄]²⁻ + 2 H₂O + H⁺ + e⁻ ⇌ [WO(OH)₅]²⁻", "known_error": "Against 76 potentials that were measured, or follow from measured constants, ωB97M-V's values with 12 outer waters were 0.20 V off on average (34% of their mean size), with a mean error of +0.12. The other methods' average misses were: PBE0-D3(BJ) 0.19, r²SCAN-D4 0.31, CCSD(T) 0.08 (on 12). Between like-charged cases that differ only in the ion or the ligand, the 104 changes were off by 35% of their measured mean size, and 96% of the 83 of 0.2 V or more had the right sign. Within one oxidation state, the 46 changes were off by 14% of their measured mean size, and 100% of the 35 of 0.2 V or more had the right sign. The check of ωB97M-V, whose marks were 0.3 V, 50% and 85%, was passed. For the 2 with this case's charges, the mean error was −0.12. For the 47 with only water's ligands, the mean error was +0.14, with a standard deviation of 0.27. Too few have this ion to give an error for those.", "scatter": "Independent searches of one solute's outer waters scatter by about 6 kJ/mol, which here is a standard deviation of about 0.05 in the value.", "standard potential against the hydrogen electrode, in V": {"ωB97M-V": -0.81, "PBE0-D3(BJ)": -1.17, "r²SCAN-D4": -1.25}, "agreement": "The 3 methods agree in sign, and span 0.44, or 54% of ωB97M-V's value. They share the structures and the model of the water, whose errors aren't in that spread."}, {"model": "with no outer waters", "equation": "[WO₄]²⁻ + 2 H₂O + H⁺ + e⁻ ⇌ [WO(OH)₅]²⁻", "known_error": "Against 76 potentials that were measured, or follow from measured constants, ωB97M-V's values with no outer waters were 0.47 V off on average (83% of their mean size), with a mean error of +0.43. The other methods' average misses were: PBE0-D3(BJ) 0.36, r²SCAN-D4 0.27, LC-ωPBE-D3(BJ) 0.44, CCSD(T) 0.29 (on 12). Between like-charged cases that differ only in the ion or the ligand, the 104 changes were off by 29% of their measured mean size, and 99% of the 83 of 0.2 V or more had the right sign. Within one oxidation state, the 46 changes were off by 18% of their measured mean size, and 100% of the 35 of 0.2 V or more had the right sign. The check of ωB97M-V, whose marks were 0.3 V, 50% and 85%, was missed. For the 2 with this case's charges, the mean error was −0.19. For the 47 with only water's ligands, the mean error was +0.43, with a standard deviation of 0.37. Too few have this ion to give an error for those.", "standard potential against the hydrogen electrode, in V": {"ωB97M-V": -1.07, "PBE0-D3(BJ)": -1.33, "r²SCAN-D4": -1.47, "LC-ωPBE-D3(BJ)": -1.05}, "agreement": "The 4 methods agree in sign, and span 0.42, or 39% of ωB97M-V's value. They share the structures and the model of the water, whose errors aren't in that spread.", "in_another_continuum": {"ωB97M-V in C-PCM": -1.0}}], "change_per_unit_of_pH_V": -0.059, "free_energy's_parts_kJ_per_mol, with H₂ as the reductant": {"ωB97M-V energy in a vacuum": -37.0, "ωB97M-V SMD solvation": 66.4, "B3LYP-D4 nuclear motion, with spin and symmetry": 74.2, "total with no outer waters": 103.6, "ωB97M-V change to the model with outer waters": -25.2, "total with 12 outer waters": 78.3}, "species": [{"species": "[WO₄]²⁻", "spin": "singlet", "coordination_number": 4, "shape": "tetrahedral", "bonds_to_the_centre": [{"donor": "O", "B3LYP-D4_lengths_Å": [1.795, 1.795, 1.795, 1.795], "ωB97M-V_bond_orders": [1.31, 1.31, 1.31, 1.31]}], "ωB97M-V_charges_e": {"W": 1.99, "O, on average": -1.0}, "ωB97M-V_levels_eV": {"highest filled": -9.658, "lowest empty": 1.085}, "ωB97M-V_dipole_D": 0.0, "ωB97M-V_SMD_solvation_energy_kJ_per_mol": -933.3, "B3LYP-D4_zero_point_energy_kJ_per_mol": 28.0, "B3LYP-D4_symmetric_stretch_of_the_bonds_to_the_centre_cm⁻¹": 911, "symmetry_number": 12, "searched": {"relaxations by the learned potential": 528, "constitutions ranked by DFT": 23, "forms that DFT began to relax": 11}, "B3LYP-D4_harmonic_wavenumbers_cm⁻¹": "273 275 277 292 294 785 786 786 911", "B3LYP-D4_atoms_Å": "W 0.000 0.000 0.000; O 0.197 1.663 0.646; O -0.980 0.055 -1.503; O 1.614 -0.698 -0.363; O -0.832 -1.020 1.221", "its_clusters_with_outer_waters": [{"hydrogen_bonds_given_to_the_outer_waters": 0, "hydrogen_bonds_taken_from_them": 8, "ωB97M-V_charge_on_them_e": -0.57, "B3LYP-D4_bonds_to_the_centre_Å": {"O": [1.791, 1.792, 1.795, 1.796]}, "ωB97M-V_chemical_potential_less_that_with_no_outer_waters_kJ_per_mol": -34.4}, {"hydrogen_bonds_given_to_the_outer_waters": 0, "hydrogen_bonds_taken_from_them": 8, "ωB97M-V_charge_on_them_e": -0.56, "B3LYP-D4_bonds_to_the_centre_Å": {"O": [1.782, 1.79, 1.794, 1.812]}, "ωB97M-V_chemical_potential_less_that_with_no_outer_waters_kJ_per_mol": -26.1}, {"hydrogen_bonds_given_to_the_outer_waters": 0, "hydrogen_bonds_taken_from_them": 9, "ωB97M-V_charge_on_them_e": -0.61, "B3LYP-D4_bonds_to_the_centre_Å": {"O": [1.78, 1.789, 1.802, 1.805]}, "ωB97M-V_chemical_potential_less_that_with_no_outer_waters_kJ_per_mol": -30.8}], "the_first_cluster's_B3LYP-D4_atoms_Å": "W 0.000 0.000 0.000; O 0.793 1.606 0.034; O -1.003 -0.153 -1.483; O 1.248 -1.290 0.017; O -1.048 -0.168 1.443; O 3.188 1.950 1.396; H 3.057 2.836 1.802; H 2.367 1.812 0.866; O -2.813 1.768 -2.233; H -3.641 1.277 -2.335; H -2.157 1.085 -1.954; O 0.198 -3.492 3.621; H 0.244 -4.444 3.444; H -0.630 -3.185 3.160; O 0.694 -3.934 -0.291; H 0.910 -2.972 -0.188; H 1.081 -4.356 0.491; O 2.297 -2.136 2.434; H 1.943 -1.846 1.561; H 1.554 -2.632 2.853; O -0.174 1.062 3.762; H -0.539 0.572 2.988; H 0.783 0.816 3.761; O 2.499 0.361 3.585; H 2.446 -0.555 3.218; H 2.789 0.914 2.821; O -0.008 3.305 2.109; H 0.228 2.784 1.307; H -0.110 2.603 2.795; O 2.446 4.399 2.584; H 1.515 4.068 2.481; H 2.611 4.387 3.539; O -2.067 -3.987 -0.011; H -2.401 -3.315 -0.651; H -1.091 -4.004 -0.148; O -2.008 -2.559 2.352; H -2.085 -3.095 1.524; H -1.691 -1.678 2.036; O -2.985 -1.993 -1.708; H -2.256 -1.322 -1.654; H -3.018 -2.250 -2.641"}, {"species": "[WO(OH)₅]²⁻", "spin": "doublet", "spins_tried": ["doublet"], "ωB97M-V_⟨S²⟩": 0.754, "coordination_number": 6, "shape": "octahedral", "opposite_each_other": ["O and OH", "OH and OH", "OH and OH"], "bonds_to_the_centre": [{"donor": "O", "B3LYP-D4_lengths_Å": [1.767], "ωB97M-V_bond_orders": [1.58]}, {"donor": "OH", "B3LYP-D4_lengths_Å": [2.022, 2.028, 2.039, 2.091, 2.126], "ωB97M-V_bond_orders": [0.61, 0.6, 0.59, 0.54, 0.45]}], "ωB97M-V_charges_e": {"W": 1.89, "OH, on average": -0.61, "O": -0.84}, "ωB97M-V_spin_on_the_centre": 0.94, "most_positive_proton": {"on": "O", "ωB97M-V_charge_e": 0.376, "B3LYP-D4_bond_length_Å": 0.969}, "ωB97M-V_levels_eV": {"highest filled": -6.751, "lowest empty": 0.975}, "ωB97M-V_dipole_D": 3.05, "ωB97M-V_SMD_solvation_energy_kJ_per_mol": -928.5, "B3LYP-D4_zero_point_energy_kJ_per_mol": 173.4, "symmetry_number": 4, "searched": {"relaxations by the learned potential": 528, "constitutions ranked by DFT": 21, "forms that DFT began to relax": 12}, "other_forms": [{"form": "[WO₂(OH)₃]²⁻", "spin": "doublet", "shape": "trigonal bipyramidal", "donors": {"OH": 3, "O": 2}, "free_energy_above_it_with_no_outer_waters_kJ_per_mol": {"ωB97M-V": 17.9, "PBE0-D3(BJ)": 8.3, "r²SCAN-D4": 13.3, "LC-ωPBE-D3(BJ)": 17.7}}], "B3LYP-D4_harmonic_wavenumbers_cm⁻¹": "130 135 174 177 200 216 225 228 254 264 282 306 322 344 390 448 468 501 547 635 707 736 742 758 857 3770 3774 3777 3814 3817", "B3LYP-D4_atoms_Å": "W 0.000 0.000 0.000; O -1.637 0.509 -1.072; O 1.603 -0.296 1.310; O -0.352 1.632 1.317; O 0.554 -1.419 -0.896; O -1.276 -0.964 1.264; O 0.994 1.432 -1.037; H 1.833 1.687 -0.624; H 1.592 0.409 1.972; H -0.876 1.355 2.081; H -1.458 1.165 -1.763; H -2.183 -1.002 0.923", "its_clusters_with_outer_waters": [{"hydrogen_bonds_given_to_the_outer_waters": 3, "hydrogen_bonds_taken_from_them": 10, "ωB97M-V_charge_on_them_e": -0.73, "B3LYP-D4_bonds_to_the_centre_Å": {"O": [1.757], "OH": [2.0, 2.031, 2.047, 2.061, 2.193]}, "ωB97M-V_chemical_potential_less_that_with_no_outer_waters_kJ_per_mol": -41.8}, {"hydrogen_bonds_given_to_the_outer_waters": 5, "hydrogen_bonds_taken_from_them": 10, "ωB97M-V_charge_on_them_e": -0.68, "B3LYP-D4_bonds_to_the_centre_Å": {"O": [1.772], "OH": [2.012, 2.039, 2.04, 2.047, 2.153]}, "ωB97M-V_chemical_potential_less_that_with_no_outer_waters_kJ_per_mol": -35.8}, {"hydrogen_bonds_given_to_the_outer_waters": 4, "hydrogen_bonds_taken_from_them": 9, "ωB97M-V_charge_on_them_e": -0.67, "B3LYP-D4_bonds_to_the_centre_Å": {"O": [1.764], "OH": [1.999, 2.019, 2.054, 2.095, 2.161]}, "ωB97M-V_chemical_potential_less_that_with_no_outer_waters_kJ_per_mol": -35.2}], "the_first_cluster's_B3LYP-D4_atoms_Å": "W 0.000 0.000 0.000; O -1.443 0.604 -1.246; O 1.362 -0.216 1.531; O -0.396 1.895 1.031; O 0.340 -1.563 -0.726; O -1.445 -0.674 1.284; O 1.365 1.111 -1.014; H 2.205 1.197 -0.527; H 0.944 -0.244 2.411; H -0.685 1.731 1.939; H -1.235 1.021 -2.112; H -2.357 -0.596 0.962; O 3.342 1.606 1.243; H 2.662 0.912 1.447; H 2.832 2.440 1.314; O 1.515 3.817 -1.526; H 1.543 4.061 -0.576; H 1.414 2.836 -1.472; O -2.255 3.487 0.008; H -2.296 4.244 0.611; H -1.560 2.876 0.404; O -0.987 -3.258 2.048; H -1.176 -2.331 1.751; H -1.853 -3.617 2.287; O -0.586 -0.185 3.788; H -0.611 -1.025 4.269; H -1.039 -0.375 2.926; O 1.577 0.858 -3.673; H 1.576 0.922 -2.679; H 2.277 1.461 -3.964; O -3.640 -0.822 -0.957; H -4.346 -0.552 -1.563; H -2.869 -0.210 -1.148; O -1.060 4.256 -2.374; H -1.549 4.011 -1.552; H -0.113 4.198 -2.094; O 1.470 3.734 1.249; H 1.237 4.335 1.971; H 0.729 3.046 1.205; O 3.030 -2.312 1.272; H 3.710 -2.175 1.947; H 2.412 -1.540 1.379; O -1.956 -3.029 -1.496; H -1.119 -2.583 -1.245; H -2.635 -2.336 -1.344; O -1.031 1.838 -3.739; H -0.083 1.585 -3.819; H -1.034 2.737 -3.330"}], "run_times": ["a search by a learned potential (OrbMol-v2, with a cheap continuum), with single points by B3LYP-D4 in C-PCM water in PySCF, 3 runs (3 to 15 atoms): 18 to 134 s each on 8 vCPUs (AMD EPYC, Intel Xeon).", "relaxation of the likeliest forms by B3LYP-D4 in C-PCM water, in PySCF, 5 runs (3 to 8 atoms): 17 to 74 s each on 4 vCPUs (AMD EPYC).", "a search by a learned potential (OrbMol-v2, with a cheap continuum), with single points and forces by B3LYP-D4 in C-PCM water in PySCF, 2 runs (12 to 14 atoms): 142 to 210 s each on 8 vCPUs (AMD EPYC).", "a search by a learned potential (OrbMol-v2, with a cheap continuum and a closed-shell stand-in for the centre), with single points by B3LYP-D4 in C-PCM water in PySCF, 2 runs (14 to 15 atoms): 41 to 179 s each on 8 vCPUs (AMD EPYC).", "a search by a learned potential (OrbMol-v2, with a cheap continuum and a closed-shell stand-in for the centre), with single points and forces by B3LYP-D4 in C-PCM water in PySCF, 2 runs (14 to 15 atoms): 165 to 202 s each on 8 vCPUs (AMD EPYC).", "vibrations by B3LYP-D4 in C-PCM water, in PySCF, 4 runs (2 to 9 atoms): 5 to 247 s each on 4 vCPUs (AMD EPYC).", "def2-TZVPD single points in PySCF, in four functionals in SMD water, and in ωB97M-V also in C-PCM and a vacuum, 6 runs (2 to 12 atoms): 5 to 338 s each on 4 vCPUs (AMD EPYC).", "a search for forms with more bound waters by a learned potential (OrbMol-v2, with a cheap continuum), with single points by B3LYP-D4 in C-PCM water in PySCF (11 atoms): 37 s on 8 vCPUs (AMD EPYC).", "a search of outer waters by a learned potential (OrbMol-v2, with a cheap continuum), 6 runs (41 to 48 atoms): 595 to 1,289 s each on 32 vCPUs (AMD EPYC, Intel Xeon).", "relaxation with outer waters by B3LYP-D4 in C-PCM water, in PySCF, 12 runs (41 to 48 atoms): 592 to 2,640 s each on 16 vCPUs (AMD EPYC, Intel Xeon).", "a search of outer waters by a learned potential (OrbMol-v2, with a cheap continuum), with a closed-shell stand-in for the centre, 6 runs (41 to 48 atoms): 392 to 1,200 s each on 32 vCPUs (AMD EPYC, Intel Xeon).", "vibrations with outer waters by B3LYP-D4 in C-PCM water, in PySCF, 9 runs (41 to 48 atoms): 1,348 to 2,580 s each on 32 vCPUs (AMD EPYC, Intel Xeon).", "def2-TZVPD single points in PySCF, in three functionals in SMD water, 6 runs (41 to 48 atoms): 569 to 1,236 s each on 16 vCPUs (AMD EPYC, Intel Xeon).", "relaxation of the likeliest forms by B3LYP-D4 in C-PCM water, in PySCF, 2 runs (12 atoms): 400 to 561 s each on 8 vCPUs (Intel Xeon).", "vibrations by B3LYP-D4 in C-PCM water, in PySCF (12 atoms): 142 s on 16 vCPUs (AMD EPYC).", "relaxation by B3LYP-D4 in C-PCM water, in PySCF (2 atoms): 17 s on 4 vCPUs (AMD EPYC)."]}